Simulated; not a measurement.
{"material": "Pm-3n Nb₃Te(100) on I4/mcm Nb₅Si₃(100)", "family": "joints between two conductors", "design": {"substrate": "Nb5Si3", "film": "Nb3Te", "fit": 1}, "method": "One abrupt interface between two stoichiometric slabs in vacuum, at 0 K, with the film strained to the substrate. Indices are on the axes of each space group's standard setting. Each crystal was relaxed beforehand in r²SCAN+rVV10 in VASP. The learned potential PET-MAD ranked its faces and endings, and with D3 chose the arrangement, and but for magnetic metals and some other magnets set the film's thinning and inner displacements and each slab's far face, which DFT holds as they are. r²SCAN+rVV10 in our DFT code (PAW, 480 eV, dipole correction) relaxed up to 6 Å on each side of the interface, and the same atoms of each slab alone, for up to three pairs of endings. The values are those of the pair with the highest work of separation less the cost of its two cuts, which is the potential's less what the bare slabs gain in DFT.", "check_against_measurements": {"summary": "The works were compared with published values for 30 pairs. The 6 pairs of solid elements, whose values rest on estimated surface energies, were 0.27 J/m² off (root mean square), but the 24 of a metal on a carbide, nitride or boride, mostly measured as liquid drops and then raised by 28% (the median by which the solid metals' calculated surface energies exceed their liquids' measured surface tensions), were 1.3 J/m² too high on average, and their differences hardly beat predicting none (1.15 against 1.26 J/m²). The work functions of 41 faces, nearly all of elements, were 0.31 eV off, and 0.11 eV too low on average. Works between other compounds, and the distance, are unchecked. About a fifth of the library was added after this comparison: most of its magnets, ordered alloys and semimetals, every crystal of over 24 atoms, and those with Pr, Nd or a noble gas.", "properties": {"work of separation": {"bar": "missed, with an error in a change of 1.18 J/m², against a bar of 0.45 and 1.44 for predicting no change", "least_change_taken_as_resolved": "1.45 J/m²"}, "contact potential": {"bar": "missed, with an error in a change of 0.41 eV, against a bar of 0.30 and 0.82 for predicting no change", "least_change_taken_as_resolved": "0.45 eV"}}}, "warnings": ["Nothing tests how far the two crystals would react in time, or whether this interface could be grown. Other faces, endings or oxygen contents can give very different values."], "caution": "Some of these results are doubtful; see the notes after them.", "substrate": {"formula": "Nb5Si3", "space_group": "I4/mcm", "lattice_lengths_A": [10.031, 10.031, 5.051], "face": "(100)", "cells_in_the_ending": 1, "outer_planes_before_relaxing": "Si₂, Nb₂ at 0.5 Å, Nb₂ at 1.2 Å, Si₂ at 1.7 Å", "on_the_relaxed_bare_face": "each element's outermost atom lies at a depth of 0.0 Å for Si and 0.7 Å for Nb", "bare_work_function_eV": 4.57}, "film": {"formula": "Nb3Te", "space_group": "Pm-3n", "lattice_lengths_A": [5.254, 5.254, 5.254], "face": "(100)", "cells_in_the_ending": 1, "outer_planes_before_relaxing": "Nb, Nb₂Te at 1.3 Å, Nb at 2.6 Å", "on_the_relaxed_bare_face": "each element's outermost atom lies at a depth of 0.0 Å for Nb and 1.1 Å for Te", "note": "The lattice lengths are the unstrained crystal's, and the bare levels the strained film's.", "bare_work_function_eV": 3.69}, "fit": "2 cells of Nb₃Te(100) on 1 of Nb₅Si₃(100), with [010] along [001], in 50.7 Å² and 88 atoms; the film is strained by −3.9% and −4.5% in the plane and +2.4% along its normal", "values": {"work_of_separation_J_per_m2": 4.17, "shortest_distance_across_A": 2.56, "contact_potential_eV": -0.87}, "standard_errors": {}, "definitions": {"work_of_separation_J_per_m2": "The energy to part the interface into two relaxed slabs, with the film still strained.", "shortest_distance_across_A": "The shortest distance between an atom of the substrate and one of the film.", "contact_potential_eV": "The film's work function less the substrate's, on the bare faces that join."}, "search": ["the learned potential PET-MAD, with D3's dispersion, relaxed 48 placings of 6 pairs of endings, and has a work of separation of 4.55 J/m² for this one", "Nb₅Si₃ ends, before relaxing and in one cell of its face, in Si₂, Nb₂ at 0.5 Å, Nb₂ at 1.2 Å, Si₂ at 1.7 Å", "Nb₃Te ends, before relaxing and in one cell of its face, in Nb, Nb₂Te at 1.3 Å, Nb at 2.6 Å"], "other_endings": ["in the same DFT with Nb₅Si₃ ending in Nb₂, Nb₂Si₂ at 0.8 Å, Nb₂ at 1.5 Å, Si₂ at 2.4 Å, which ranks 0.63 J/m² behind: contact potential −0.30 eV and work of separation 3.55 J/m², with a bare work function of 3.99 eV for Nb₅Si₃ and Nb–Si nearest across (its joined cell's furthest atom, of Nb, moved 0.42 Å)", "in the same DFT with Nb₅Si₃ ending in Nb₂, Si₂ at 0.5 Å, Nb₂ at 1.4 Å, Nb₂Si₂ at 2.2 Å, which ranks 0.82 J/m² behind: contact potential −0.68 eV and work of separation 3.20 J/m², with a bare work function of 4.37 eV for Nb₅Si₃ and Nb–Si nearest across (its joined cell's furthest atom, of Si, moved 0.35 Å)"], "bonding": "shortest distance across 2.56 Å (Nb–Si, the film's atom first); contacts within 1.17 times their covalent radii and 0.7 Å of both atoms' shortest: Nb–Si 17.8 per nm² at 2.56–3.12 Å, Te–Si 3.9 per nm² at 2.64–2.87 Å, Nb–Nb 25.7 per nm² at 2.80–3.37 Å, Te–Nb 2.0 per nm² at 3.06 Å", "structure": {"cell_A": [[5.052, 0.0, 0.0], [0.0, 10.031, 0.0], [0.0, 0.0, 40.32]], "symbols": "Nb Nb Nb Nb Si Si Nb Nb Si Si Nb Nb Nb Nb Si Si Nb Nb Nb Nb Si Si Nb Nb Si Si Nb Nb Nb Nb Si Si Nb Nb Nb Nb Si Si Nb Nb Si Si Nb Nb Nb Nb Si Si Nb Nb Te Nb Nb Nb Te Nb Nb Nb Te Nb Nb Nb Te Nb Nb Nb Te Nb Nb Nb Te Nb Nb Nb Te Nb Nb Nb Te Nb Nb Nb Te Nb Nb Nb Te Nb", "substrate_atoms": 48, "positions_from_the_learned_potential_A": [[0.01, 2.7, 6.59], [2.53, 7.33, 6.59], [3.79, 0.01, 7.24], [1.26, 10.03, 7.24], [3.79, 5.02, 7.01], [1.27, 5.02, 7.01], [0.01, 7.2, 7.93], [2.53, 2.83, 7.92], [0.0, 1.65, 8.87], [2.53, 8.39, 8.87], [0.01, 4.26, 9.31], [2.53, 5.77, 9.31], [2.52, 0.77, 10.0], [5.05, 9.27, 10.0], [2.52, 3.38, 10.51], [5.05, 6.66, 10.51], [2.53, 7.83, 11.41], [0.0, 2.2, 11.41], [1.26, 5.02, 12.18], [3.79, 5.02, 12.18], [1.26, 0.0, 12.18], [3.79, 0.0, 12.18], [2.53, 2.2, 12.94], [5.05, 7.83, 12.94], [2.53, 6.67, 13.83], [0.0, 3.37, 13.83], [2.53, 9.27, 14.37], [0.0, 0.77, 14.37], [5.05, 5.78, 15.0], [2.53, 4.25, 15.0], [0.0, 8.36, 15.54], [2.52, 1.67, 15.51], [5.04, 2.85, 16.41], [2.53, 7.17, 16.35], [3.8, 0.04, 17.12], [1.26, 0.04, 17.12], [3.79, 5.02, 17.26], [1.26, 5.02, 17.26], [0.0, 7.21, 18.01], [2.52, 2.8, 17.92], [5.04, 1.67, 18.76], [2.52, 8.4, 18.55], [5.05, 4.25, 19.54], [2.52, 5.83, 19.47], [2.56, 0.7, 20.01], [0.03, 9.29, 19.89], [2.52, 3.41, 20.45], [2.57, 8.19, 20.77], [1.25, 4.31, 33.26], [3.89, 4.31, 33.26], [2.57, 1.8, 33.73], [0.04, 1.8, 32.21], [2.57, 3.05, 30.82], [2.57, 0.56, 30.81], [0.04, 4.31, 30.7], [0.04, 1.8, 29.46], [1.29, 4.31, 28.1], [3.84, 4.31, 28.1], [2.57, 1.8, 28.1], [0.04, 1.81, 26.75], [2.57, 3.05, 25.42], [2.57, 0.57, 25.44], [0.04, 4.32, 25.38], [0.05, 1.81, 24.04], [1.27, 4.33, 22.64], [3.85, 4.33, 22.62], [2.58, 1.76, 22.8], [0.08, 1.86, 21.31], [1.25, 9.32, 33.26], [3.89, 9.33, 33.26], [2.57, 6.82, 33.73], [0.04, 6.82, 32.21], [2.57, 8.06, 30.82], [2.57, 5.58, 30.81], [0.04, 9.33, 30.7], [0.04, 6.82, 29.46], [1.29, 9.33, 28.1], [3.84, 9.33, 28.1], [2.57, 6.82, 28.1], [0.04, 6.81, 26.76], [2.57, 8.07, 25.48], [2.57, 5.56, 25.49], [0.04, 9.33, 25.43], [0.04, 6.82, 24.04], [1.28, 9.31, 22.77], [3.86, 9.3, 22.77], [2.57, 6.75, 22.97], [0.02, 6.82, 21.2]], "relaxed_positions_A": [[0.01, 2.7, 6.59], [2.53, 7.33, 6.59], [3.79, 0.01, 7.24], [1.26, 10.03, 7.24], [3.79, 5.02, 7.01], [1.27, 5.02, 7.01], [0.01, 7.2, 7.93], [2.53, 2.83, 7.92], [0.0, 1.65, 8.87], [2.53, 8.39, 8.87], [0.01, 4.26, 9.31], [2.53, 5.77, 9.31], [2.52, 0.77, 10.0], [5.05, 9.27, 10.0], [2.52, 3.38, 10.51], [5.05, 6.66, 10.51], [2.53, 7.83, 11.41], [0.0, 2.2, 11.41], [1.26, 5.02, 12.18], [3.79, 5.02, 12.18], [1.26, 0.0, 12.18], [3.79, 0.0, 12.18], [2.53, 2.2, 12.94], [5.05, 7.83, 12.94], [2.53, 6.67, 13.83], [0.0, 3.37, 13.83], [2.53, 9.27, 14.37], [0.0, 0.77, 14.37], [5.05, 5.78, 15.0], [2.53, 4.25, 15.0], [0.0, 8.36, 15.56], [2.53, 1.68, 15.51], [5.05, 2.86, 16.4], [2.53, 7.15, 16.36], [3.8, 0.04, 17.13], [1.26, 0.04, 17.13], [3.78, 5.03, 17.27], [1.27, 5.03, 17.27], [0.0, 7.19, 18.05], [2.52, 2.82, 17.93], [5.05, 1.68, 18.78], [2.52, 8.38, 18.58], [5.04, 4.24, 19.53], [2.53, 5.81, 19.54], [2.56, 0.68, 20.02], [0.03, 9.29, 19.9], [2.52, 3.35, 20.48], [2.57, 8.19, 20.8], [1.25, 4.32, 33.4], [3.89, 4.33, 33.4], [2.57, 1.82, 33.87], [0.04, 1.82, 32.35], [2.57, 3.06, 30.95], [2.57, 0.57, 30.95], [0.04, 4.33, 30.83], [0.04, 1.82, 29.6], [1.29, 4.33, 28.24], [3.84, 4.33, 28.24], [2.57, 1.82, 28.24], [0.04, 1.82, 26.86], [2.57, 3.07, 25.51], [2.57, 0.58, 25.52], [0.04, 4.32, 25.5], [0.05, 1.83, 24.12], [1.26, 4.32, 22.65], [3.85, 4.33, 22.64], [2.58, 1.77, 22.87], [0.08, 1.86, 21.33], [1.25, 9.34, 33.4], [3.89, 9.34, 33.4], [2.57, 6.83, 33.87], [0.04, 6.83, 32.35], [2.57, 8.08, 30.95], [2.57, 5.59, 30.95], [0.04, 9.34, 30.83], [0.04, 6.83, 29.6], [1.29, 9.34, 28.24], [3.84, 9.34, 28.24], [2.57, 6.83, 28.24], [0.04, 6.83, 26.86], [2.57, 8.08, 25.54], [2.57, 5.57, 25.57], [0.04, 9.34, 25.52], [0.04, 6.82, 24.11], [1.27, 9.32, 22.78], [3.86, 9.31, 22.78], [2.56, 6.75, 23.02], [0.03, 6.81, 21.2]], "largest_force_eV_per_A": 0.073}, "notes_on_the_results": {"warnings": ["The joined cell has rearranged, moving an atom of Si in Nb₅Si₃ by 3.0 Å, and another search could end elsewhere."]}, "run_times": ["structure search with the learned potential PET-MAD and D3 (88 atoms): 234 s on 16 vCPUs (AMD EPYC).", "r²SCAN+rVV10 relaxation of a slab in our DFT code, 7 runs (40 to 88 atoms): 42 to 1,001 s each on 16 vCPUs (AMD EPYC, Intel Xeon).", "r²SCAN+rVV10 single point of a slab in our DFT code, 7 runs (40 to 88 atoms): 32 to 361 s each on 16 vCPUs (AMD EPYC, Intel Xeon)."]}